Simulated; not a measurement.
{"property": "adsorption energy", "adsorbate": "NMe3", "adsorbate_name": "trimethylamine", "adsorbate_formula": "C3H9N", "surface": "Mo(110), with half a layer of O in threefold hollows (2×1)", "series": ["Adsorption of ammonia and the methylamines on Mo(110), with half a layer of O in threefold hollows (2×1), changing the number of methyl groups", "Adsorption of NMe3 on metals with adsorbed O, changing the metal, with its usual cover of O", "Adsorption of NMe3 on the metals, nitrides and oxides that meet in selective deposition, changing the surface"], "definition": "The energy of the slab with one adsorbate, less those of the relaxed clean slab and the free adsorbate, so that a negative one means binding. It has no zero-point, thermal or spin–orbit term.", "method": "Plane-wave PAW DFT, with a dipole correction and Gaussian smearing of 0.2 eV, extrapolated to none. r²SCAN+rVV10 relaxed the slabs at a cutoff of 570 eV with a Γ-centred 3×3 mesh. rev-vdW-DF2 and vdW-DF2 each relaxed the lowest structure and its references again, with no search of its own (so a looser form may be lower in it) and with the slab scaled to its own lattice, at 510 eV (570 for vdW-DF2). The free adsorbate is in a box, at Γ with 0.01 eV of smearing, relaxed from a conformer that the learned potential OrbMol chose. The DFT code's cutoffs are the middle of a smooth edge, and its single points have its search for lower electronic states. The slab's runs have no spin.", "slab": "The slab was cut from the bulk crystal, with 4 atomic layers. The lowest 2 are held at the bulk's places. Its cell has 64 Mo and 8 O, and one adsorbate on one side, which is 0.89 per nm².", "search": "The learned potential PET-MAD with D3 and another learned potential proposed poses from 240 starts and 48 further moves. DFT took a few steps in 10 trials, and went on to relax 5. The search was for the whole molecule, and didn't look for its reactions, whose products may lie much lower. Starts were put in contact, so a barrier may lie between the gas and a structure here.", "known_errors": "This sort of face wasn't checked against measurements. On others r²SCAN+rVV10 mostly bound small adsorbates too strongly, with mean errors of 23% for atoms, radicals and CO on bare metals, 31% for other molecules there and 41% on bare conducting compounds. Against the RPA on its own structures, on Cu, Ru, Mo and TiN, r²SCAN+rVV10 bound molecules more strongly by 0.42 eV on average (44%, in 38 cases), and atoms and radicals by 0.45 eV (12%, in 17). rev-vdW-DF2 did so by 21% and 13%. In 70 random cases, two searches that were at least as thorough as this one differed by over 0.05 eV in five (by up to 1.2 eV, or about 50%), and in a sixth only one of them found a minimum with the molecule whole. So a lower structure is missed in a few per cent or more. In 25 cases, 1.3 to 2 times the area moved the energy by 0.02 eV on average (1%), and 0.19 at most. On ten metallic faces two more held layers moved CO's and O's energies by 0.06 eV on average (2%), and by 0.13 at most.", "notes": ["The pattern of O is borrowed from W(110)."], "adsorption_energy_eV": {"r²SCAN+rVV10": -1.07, "rev-vdW-DF2": -0.9, "vdW-DF2": -0.77}, "agreement": "The 3 functionals agree on the sign. They span 0.30 eV, or 28% of r²SCAN+rVV10's value.", "log10_of_the_desorption_rate_per_s": {"about": "Only an estimate, which takes the binding energy for the barrier. Its prefactor of 1e16 per second is assumed, and could be off by two or three powers of ten. Each 0.1 eV of error in the energy is about another, and r²SCAN+rVV10 mostly binds too strongly, so the true rate is probably higher, and may lie outside the range. A reaction may come first.", "150 °C": {"r²SCAN+rVV10": 3, "range_over_the_functionals": [3, 7]}, "300 °C": {"r²SCAN+rVV10": 7, "range_over_the_functionals": [7, 9]}}, "in_r²SCAN+rVV10": {"geometry": {"about": "A bond here is a distance within 0.4 Å of the sum of two covalent radii, or 0.3 Å with H.", "binding": "Its N is bonded to 1 Mo of the surface.", "bonds_to_the_surface": {"adsorbate N (which had bonds to 3 C) to surface Mo (which had 2 O among its neighbours)": {"ang": [2.64], "bond_index_ICOBI": [0.23]}}, "height_of_its_lowest_N_over_the_outermost_O_ang": 1.61, "its_most_changed_bonds_free_and_adsorbed_ang": {"C–N": [[1.45, 1.476], [1.449, 1.471], [1.449, 1.471]]}, "angles_free_and_adsorbed_deg": {"at its bonded N": [[110.8, 110.8, 110.8], [107.5, 107.9, 108.8]]}, "largest_move_in_the_slab_but_for_H_ang": {"Mo": 0.19}, "shortest_distance_to_its_periodic_images_ang": 6.76}, "parts_of_the_energy_eV": {"straining_the_slab": 0.21, "straining_the_adsorbate": 0.06, "joining_the_two_in_those_shapes": -1.34}, "rVV10's_term_within_the_whole_eV": -0.46, "bader_charges_e": {"net_on_the_adsorbate's_atoms": 0.12, "at_its_closest_bonds_before_and_after": {"adsorbate N (which had bonds to 3 C)": [-1.03, -1.03], "surface Mo (which had 2 O among its neighbours)": [0.62, 0.76]}}, "dipole_of_the_free_adsorbate_debye": 0.49, "work_function_clean_and_covered_eV": [5.17, 4.19], "d_band_centre_of_the_clean_site_from_the_fermi_level_eV": {"Mo": -0.29}, "other_relaxed_structures": [{"binding": "Its N is bonded to 1 Mo of the surface.", "closest_bonds": ["adsorbate N (which had bonds to 3 C) to surface Mo (which had 1 O among its neighbours), 2.59 Å"], "energy_from_the_same_zero_eV": -1.04}, {"binding": "Its H is near enough to the surface's Mo for a long or partial bond.", "closest_bonds": ["adsorbate H (which had bonds to 1 C) to surface Mo (which had 1 O among its neighbours), 2.40 Å"], "energy_from_the_same_zero_eV": -0.67}], "structure": {"about": "In Å, from the slab's nearest atom, with z along the outward normal.", "cell_ang": [[10.891, 0.0, 0.0], [-3.63, 10.268, 0.0], [0.0, 0.0, 29.0]], "adsorbate": ["C 1.80 3.22 1.96", "N 1.30 1.88 1.60", "C 2.31 0.89 1.98", "C 0.09 1.62 2.41", "H 2.76 3.41 1.48", "H 1.07 3.98 1.65", "H 1.93 3.30 3.05", "H 1.96 -0.11 1.73", "H 2.50 0.92 3.07", "H 3.26 1.08 1.48", "H -0.65 2.38 2.22", "H 0.36 1.63 3.48", "H -0.31 0.64 2.15"], "nearest_atoms_of_the_slab": ["O 0.00 0.00 0.00", "O -0.93 2.68 -0.01", "O 4.59 2.65 -0.01", "O 3.70 5.22 -0.01", "Mo 0.63 1.72 -0.95", "Mo 3.19 1.80 -1.20", "O 5.48 0.08 -0.01", "Mo 2.25 4.41 -1.20", "Mo 1.47 -0.86 -1.13", "O 0.96 -2.49 -0.01", "Mo -0.34 4.28 -1.14", "Mo 4.08 -0.76 -1.20", "O -1.77 5.22 -0.02", "Mo 5.12 4.27 -1.13", "Mo -1.38 -0.76 -1.22", "Mo -2.27 1.81 -1.21", "Mo 6.03 1.70 -1.13"]}}, "as_the_other_functionals_relaxed_it": {"rev-vdW-DF2": {"lattice_longer_by_percent": 0.1, "binding": "Its N is near enough to the surface's Mo for a long or partial bond.", "distance_from_its_N_to_Mo_ang": 2.7}, "vdW-DF2": {"lattice_longer_by_percent": 2.7, "binding": "No atom of it is within bonding distance of the surface, and it has no ordinary hydrogen bond.", "distance_from_its_N_to_Mo_ang": 3.02}}, "orbital_levels_from_the_vacuum_eV": {"about": "An empty level within 1.2 eV of the vacuum is left out.", "r²SCAN+rVV10": {"free_adsorbate": {"highest_filled": -5.11}}}, "runs_below": "They are those on the slab with its adsorbate, and any that ran out of memory. The references' had like inputs, and are left out with their warnings. The first steps were stopped after six on purpose, which the DFT code can call a failure.", "run_times": ["relaxations with a learned potential, and not DFT (85 atoms): 26 s on one shared H100.", "search for poses with the learned potential PET-MAD-S 1.6.0 and D3 (85 atoms): 941 s on 16 vCPUs (AMD EPYC).", "r²SCAN+rVV10 first steps from several poses in the DFT code, 3 runs (85 atoms): 1,361 to 2,594 s each on 8 vCPUs (AMD EPYC).", "r²SCAN+rVV10 relaxation, 5 runs (85 atoms): 236 to 1,095 s each on 8 vCPUs (AMD EPYC).", "r²SCAN+rVV10 single point, 5 runs (85 atoms): 254 to 582 s each on 16 vCPUs (AMD EPYC, Intel Xeon).", "run in the DFT code that needed more memory, 2 runs: 237 to 353 s each on 8 vCPUs (AMD EPYC).", "rev-vdW-DF2 relaxation (85 atoms): 1,070 s on 8 vCPUs (AMD EPYC).", "rev-vdW-DF2 single point (85 atoms): 76 s on 16 vCPUs (AMD EPYC).", "vdW-DF2 relaxation (85 atoms): 703 s on 16 vCPUs (AMD EPYC).", "vdW-DF2 single point (85 atoms): 76 s on 16 vCPUs (AMD EPYC)."]}